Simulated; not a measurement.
{"material": "amorphous C₆₇H₃₃ at 2.518 g/cm³", "family": "covalent amorphous films", "design": {"base": "C", "second": "H", "second_percent": 33, "third": null, "third_percent": 0, "fourth": null, "fourth_percent": 0, "packing": 93}, "nominal_atomic_percent": {"C": 67.0, "H": 33.0}, "method": "One cell of this glass, which learned potentials quenched from the melt and DFT then relaxed. One cell's values scatter about the glass's. Springs hindered gas molecules from forming while it was hot, and where there is Si they also hinder any O from bonding to C or H. The density is an input. So fast a quench leaves far more dangling bonds than a real film has, and the composition may really crystallise or unmix. VASP then calculated the cells in r²SCAN+rVV10 at one k-point, without spin. A cell counts as relaxed if no force is over 0.15 eV/Å. A learned potential proposes how the ions follow a strain or a field, and directions in which it slides are pinned. That can leave one cell's modulus a fifth too high. The moduli are Voigt's averages, an upper bound. Neighbours are counted within 0.4 Å of the sum of their covalent radii but not across four-membered rings, and their means are over the atoms other than hydrogen. The mean bond length averages each kind of bond's median, and leaves out bonds to hydrogen. The formation energy is from the elements' crystals and molecules, whose runs had their own cutoff and k-meshes, with no correction. The electrons' responses are plain r²SCAN's. The spectrum is of independent electrons on a finer mesh, with the empty bands raised by HSE06's shift. The index is at 633 nm, from ε∞ in a finite field, with that spectrum's dispersion. A defect's absorption can pull a cell's index below √ε∞.", "check_against_measurements": {"summary": "Against measurements on deposited films, at their measured densities, this method's mean error, and its root-mean-square error in a change, were: Young's modulus 15% high and 31% (9 cases, and 4 with no value); index 31% high and 76% (10 cases, and 7 with no value); dielectric constant κ 4% low and 23% (13 cases, and 1 with no value). Over amorphous materials of all sorts, they were 1% high and 2% for 50 bond lengths, and 1% high and 13% for 53 coordination numbers. The index did no better than predicting no change. No formation energy or thermal conductivity was compared.", "properties": {"Young's modulus": {"bar": "missed, with an error in a change of 31%, against a bar of 22% and 143% for predicting no change", "least_change_taken_as_resolved": "37%"}, "dielectric constant κ": {"bar": "missed, with an error in a change of 23%, against a bar of 15% and 40% for predicting no change", "least_change_taken_as_resolved": "27%"}, "mean bond length": {"bar": "missed, with an error in a change of 2.7% among films, against a bar of 2% and 22% for predicting no change", "least_change_taken_as_resolved": "4%"}, "mean coordination number": {"bar": "missed, with an error in a change of 13% (15% among films), against a bar of 10% and 69% for predicting no change", "least_change_taken_as_resolved": "17%"}}, "failed": {"refractive index": "an error in a change of 76%, against a bar of 3.5% and 18% for predicting no change"}}, "atoms_in_the_cell": {"C": 86, "H": 42}, "density_g_per_cm3": 2.518, "youngs_modulus_gpa": 407.923, "mean_coordination": 3.651, "mean_bond_length_angstrom": 1.508, "formation_energy_ev_per_atom": 0.303, "pressure_gpa": 16.932, "bulk_modulus_gpa": 253.252, "shear_modulus_gpa": 165.615, "failures": [], "structure_from_the_learned_potential": {"cubic_cell_side_angstrom": 8.917, "positions_angstrom": {"C": [[5.515, 6.249, 7.886], [3.657, 6.929, 0.383], [8.29, 7.365, 1.852], [7.728, 2.451, 5.146], [7.077, 3.83, 5.423], [4.931, 2.856, 3.913], [8.592, 8.849, 2.47], [0.493, 3.389, 7.259], [1.227, 6.544, 3.829], [2.98, 8.765, 7.771], [5.501, 3.531, 2.773], [8.52, 8.659, 3.988], [7.55, 5.279, 7.901], [7.322, 0.567, 6.818], [2.102, 2.853, 2.451], [4.987, 1.406, 5.814], [3.699, 2.161, 5.89], [2.585, 4.152, 6.436], [7.84, 6.594, 3.111], [8.492, 6.795, 5.611], [0.601, 7.413, 6.549], [4.552, 7.113, 8.075], [5.846, 8.191, 1.011], [6.542, 3.067, 2.012], [6.176, 0.164, 2.14], [7.108, 0.112, 4.42], [4.66, 7.432, 1.52], [6.22, 6.243, 4.81], [3.642, 3.108, 4.609], [6.168, 8.391, 3.468], [7.383, 2.065, 2.712], [2.369, 6.745, 4.79], [0.026, 2.62, 4.375], [2.776, 2.296, 8.278], [4.375, 7.888, 5.237], [2.366, 2.646, 3.964], [1.607, 4.265, 2.348], [3.596, 1.688, 0.484], [0.885, 2.068, 2.089], [3.241, 5.484, 0.751], [8.359, 2.575, 7.544], [2.291, 5.453, 7.076], [2.522, 7.76, 8.797], [7.831, 1.003, 0.378], [2.294, 5.353, 1.961], [0.695, 7.011, 1.359], [1.02, 0.58, 2.197], [5.444, 5.053, 8.66], [8.911, 4.221, 2.614], [0.173, 7.516, 7.981], [4.382, 4.628, 0.441], [7.037, 4.9, 4.414], [3.365, 2.266, 1.848], [7.805, 2.416, 8.878], [4.727, 6.543, 5.054], [8.732, 2.708, 2.931], [6.913, 1.601, 4.174], [5.543, 1.847, 4.507], [8.8, 7.191, 4.19], [2.055, 1.078, 7.804], [4.586, 8.518, 7.635], [6.759, 4.513, 8.705], [1.924, 6.661, 6.254], [1.148, 7.413, 0.08], [6.369, 6.937, 3.42], [1.329, 3.466, 6.15], [3.573, 4.449, 5.29], [3.448, 3.03, 7.122], [1.218, 2.908, 4.878], [6.871, 6.52, 7.385], [3.038, 8.109, 4.665], [7.922, 5.125, 3.386], [7.17, 7.32, 0.804], [7.041, 7.023, 5.929], [7.5, 0.804, 1.882], [5.588, 0.17, 8.677], [7.856, 1.764, 6.493], [3.57, 5.813, 4.763], [5.105, 8.808, 6.115], [1.687, 6.666, 2.385], [7.627, 7.612, 8.316], [5.067, 1.549, 0.108], [6.684, 8.572, 5.849], [5.289, 6.393, 2.442], [7.098, 3.385, 0.643], [7.089, 0.165, 8.203]], "H": [[5.41, 0.92, 2.226], [3.645, 1.465, 2.53], [5.648, 1.859, 6.553], [4.533, 4.458, 5.812], [1.532, 1.2, 6.863], [2.478, 7.409, 2.319], [3.228, 0.674, 0.631], [4.103, 3.0, 2.035], [4.378, 3.496, 7.422], [4.404, 3.621, 0.749], [2.467, 1.56, 4.01], [0.764, 8.44, 6.193], [5.77, 5.653, 1.84], [0.827, 3.936, 8.119], [5.156, 8.541, 3.878], [8.607, 4.381, 1.572], [8.671, 5.724, 5.696], [2.752, 8.493, 6.765], [3.143, 8.396, 3.617], [1.553, 5.401, 7.859], [5.629, 1.94, 0.924], [3.239, 5.724, 7.499], [4.946, 4.383, 2.484], [1.518, 0.224, 1.308], [2.873, 1.482, 5.787], [2.097, 2.988, 8.765], [8.844, 0.645, 0.251], [7.664, 4.26, 6.228], [0.665, 2.342, 1.059], [1.279, 0.846, 8.517], [2.494, 5.178, 0.042], [2.439, 8.888, 5.123], [4.501, 5.919, 3.007], [6.111, 3.685, 5.899], [0.32, 0.394, 4.485], [5.312, 2.214, 8.209], [1.008, 5.495, 4.008], [2.701, 7.263, 6.638], [4.081, 8.142, 2.115], [6.917, 6.281, 0.853], [1.679, 0.326, 3.015], [8.614, 5.243, 7.88]]}}, "structure_relaxed_by_dft": {"cubic_cell_side_angstrom": 8.917, "positions_angstrom": {"C": [[5.51, 6.245, 7.88], [3.65, 6.925, 0.379], [8.277, 7.361, 1.855], [7.72, 2.462, 5.151], [7.06, 3.824, 5.431], [4.932, 2.843, 3.907], [8.601, 8.843, 2.46], [0.482, 3.418, 7.262], [1.229, 6.535, 3.836], [2.973, 8.782, 7.755], [5.514, 3.526, 2.759], [8.523, 8.662, 3.985], [7.565, 5.283, 7.892], [7.356, 0.547, 6.816], [2.102, 2.852, 2.459], [4.989, 1.4, 5.808], [3.697, 2.155, 5.887], [2.608, 4.144, 6.445], [7.834, 6.6, 3.12], [8.501, 6.804, 5.61], [0.617, 7.417, 6.54], [4.544, 7.111, 8.073], [5.839, 8.19, 1.015], [6.552, 3.065, 2.006], [6.18, 0.171, 2.13], [7.112, 0.114, 4.418], [4.642, 7.442, 1.527], [6.219, 6.249, 4.824], [3.643, 3.098, 4.608], [6.161, 8.405, 3.466], [7.391, 2.053, 2.709], [2.373, 6.742, 4.794], [0.029, 2.62, 4.379], [2.775, 2.31, 8.284], [4.36, 7.877, 5.288], [2.362, 2.654, 3.965], [1.609, 4.267, 2.351], [3.595, 1.686, 0.486], [0.887, 2.063, 2.09], [3.242, 5.478, 0.751], [8.349, 2.587, 7.539], [2.31, 5.437, 7.081], [2.514, 7.767, 8.796], [7.832, 0.998, 0.365], [2.313, 5.349, 1.971], [0.689, 7.014, 1.364], [1.033, 0.576, 2.197], [5.453, 5.043, 8.656], [8.908, 4.219, 2.627], [0.163, 7.52, 7.98], [4.4, 4.619, 0.448], [7.027, 4.908, 4.428], [3.356, 2.242, 1.863], [7.794, 2.418, 8.865], [4.729, 6.541, 5.07], [8.734, 2.701, 2.932], [6.921, 1.598, 4.17], [5.546, 1.839, 4.501], [8.8, 7.198, 4.19], [2.052, 1.098, 7.798], [4.587, 8.523, 7.645], [6.783, 4.517, 8.704], [1.926, 6.649, 6.268], [1.129, 7.406, 0.074], [6.36, 6.945, 3.427], [1.326, 3.491, 6.153], [3.584, 4.441, 5.293], [3.46, 3.031, 7.121], [1.216, 2.938, 4.882], [6.876, 6.526, 7.384], [3.034, 8.108, 4.661], [7.916, 5.128, 3.404], [7.161, 7.309, 0.804], [7.049, 7.034, 5.935], [7.509, 0.797, 1.867], [5.589, 0.175, 8.673], [7.858, 1.756, 6.492], [3.567, 5.81, 4.754], [5.119, 8.813, 6.126], [1.692, 6.655, 2.389], [7.603, 7.614, 8.319], [5.067, 1.553, 0.1], [6.692, 8.564, 5.846], [5.283, 6.403, 2.449], [7.122, 3.393, 0.647], [7.086, 0.153, 8.211]], "H": [[5.42, 0.938, 2.21], [3.59, 1.411, 2.537], [5.656, 1.861, 6.539], [4.54, 4.458, 5.825], [1.53, 1.223, 6.851], [2.472, 7.41, 2.331], [3.224, 0.671, 0.613], [4.116, 2.945, 2.088], [4.395, 3.483, 7.43], [4.433, 3.618, 0.777], [2.445, 1.563, 4.013], [0.829, 8.434, 6.178], [5.757, 5.667, 1.84], [0.818, 3.954, 8.131], [5.157, 8.6, 3.832], [8.603, 4.404, 1.583], [8.665, 5.727, 5.694], [2.776, 8.508, 6.737], [3.192, 8.366, 3.607], [1.561, 5.387, 7.856], [5.636, 1.957, 0.901], [3.255, 5.707, 7.515], [4.95, 4.376, 2.461], [1.537, 0.222, 1.307], [2.869, 1.477, 5.803], [2.103, 3.018, 8.761], [8.851, 0.651, 0.232], [7.629, 4.258, 6.252], [0.677, 2.33, 1.053], [1.267, 0.856, 8.502], [2.472, 5.164, 0.069], [2.417, 8.898, 5.076], [4.493, 5.909, 3.005], [6.086, 3.67, 5.895], [0.318, 0.398, 4.487], [5.292, 2.214, 8.19], [0.988, 5.493, 4.018], [2.698, 7.243, 6.667], [4.064, 8.168, 2.112], [6.91, 6.268, 0.854], [1.696, 0.322, 3.017], [8.633, 5.291, 7.919]]}}, "run_times": ["melt and quenches on learned NEPs in LAMMPS, and an anneal on PET-MAD-S 1.6, 6 runs (128 to 132 atoms): 4,804 to 6,968 s each on 4 vCPUs (AMD EPYC, Intel Xeon).", "r²SCAN+rVV10 relaxation in VASP, 6 runs (128 to 132 atoms): 251 to 994 s each on 16 vCPUs (AMD EPYC, Intel Xeon).", "r²SCAN response to a field in VASP, with no result, 2 runs: 54 to 97 s each on 16 vCPUs (Intel Xeon).", "r²SCAN+rVV10 elastic constants in VASP, 6 runs (128 to 132 atoms): 645 to 1,467 s each on 16 vCPUs (AMD EPYC, Intel Xeon).", "HSE06 levels in VASP, 4 runs (128 to 132 atoms): 71 to 239 s each on 16 vCPUs (AMD EPYC, Intel Xeon).", "r²SCAN optical spectrum in VASP, 4 runs (128 to 132 atoms): 255 to 377 s each on 16 vCPUs (AMD EPYC, Intel Xeon).", "r²SCAN response to a field in VASP, 2 runs (128 atoms): 444 to 1,295 s each on 16 vCPUs (AMD EPYC, Intel Xeon).", "r²SCAN+rVV10 force constants in VASP, 2 runs (128 atoms): 483 to 903 s each on 16 vCPUs (AMD EPYC)."]}